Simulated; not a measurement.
{"formula": "Ni5Rh2Pt5", "space_group": "C2/m", "property": "magnetic ground state among collinear orders", "method": {"name": "r²SCAN", "program": "dft", "known_error": "On metals of V to Ni other than oxides and halides in our tests, it told rightly whether a magnet has a net moment or is an antiferromagnet in 82 of 96, made strong magnets' net moments 14% too large on average, and gave moments to 13 of 22 that have no magnetic order. Its competing phases and elements may have used any of our builds. Put on one zero, their energies agreed within 0.13 meV per atom in nine of ten, but about one magnetic run in fifty ended in another state."}, "notes": ["The moments are spins alone, and a site's is that within a sphere whose radius is about 0.4 of its atom's shortest bond.", "A label such as Ni1 counts that element's sites, in the structure's order.", "The values with spin–orbit coupling rest on a further run, with no atom moved and the spins started along c. All the others leave it out.", "Moments that are too large can reverse the polarisation's sign, as they do in iron.", "In our tests r²SCAN made most magnetic metals' net moments too large, a few by over half. A weak moment can be several times too large, and even a large one may not be real.", "The magnetic orders were compared without spin–orbit coupling, which is strong on Rh, and can change which is lowest."], "caution": "Some of these results are doubtful; see the notes after them.", "structure": {"cell": {"a": 11.459, "b": 3.676, "c": 8.509, "beta": 116.83}, "sites": [["Ni", "2a", 0, 0, 0], ["Ni", "4i", 0.0842, 0, 0.752], ["Ni", "4i", 0.1679, 0, 0.4984], ["Rh", "4i", 0.3346, 0, 0.0036], ["Pt", "2d", 0, 0.5, 0.5], ["Pt", "4i", 0.2543, 0, 0.2565], ["Pt", "4i", 0.4205, 0, 0.7517]], "relaxed_in": "r²SCAN", "starting_structure": "a calculated one from the Alexandria database"}, "values": {"magnetic_order": "ferromagnetic", "kind_of_order_is_decided_in_this_method": true, "net_moment_μB_per_formula_unit": 8.53, "magnetisation_T": 0.62, "site_moments_μB": {"Ni1": 0.97, "Ni2": 0.99, "Ni3": 0.96, "Rh": 1.01, "Pt1": 0.4, "Pt2": 0.43, "Pt3": 0.43}, "spin_polarisation_at_fermi_level_percent": -49, "with_spin_orbit": {"sizes_of_spin_moments_μB": {"Ni": 0.94, "Rh": 0.94, "Pt": 0.39}, "net_spin_moment_μB_per_formula_unit": 8.07}, "without_it_on_the_same_k_points": {"sizes_of_spin_moments_μB": {"Ni": 0.97, "Rh": 0.99, "Pt": 0.42}, "net_spin_moment_μB_per_formula_unit": 8.42}, "list_of_orders": [{"order": "parallel spins", "energy_meV_per_magnetic_atom": 0}, {"order": "spins opposed in none of the Ni2–Rh pairs at 2.61 Å, none of the Ni3–Ni3 pairs at 2.62 Å, all of the Ni3–Pt3 pairs at 2.64 Å and none of the Rh–Rh pairs at 2.65 Å (0.8 μB on Rh and 0.2 μB on only 2/5 of the Pt)", "energy_meV_per_magnetic_atom": 57}, {"order": "spins opposed in none of the Ni2–Rh pairs at 2.61 Å, none of the Ni3–Ni3 pairs at 2.62 Å, all of the Ni3–Pt3 pairs at 2.64 Å and none of the Rh–Rh pairs at 2.65 Å (0.7 μB on Rh and 0.2 μB on only 2/5 of the Pt)", "energy_meV_per_magnetic_atom": 57}, {"order": "spins opposed in all of the Ni2–Rh pairs at 2.61 Å, none of the Ni3–Ni3 pairs at 2.62 Å and none of the Rh–Rh pairs at 2.65 Å (0.5 to 0.9 μB on Ni, 0.2 μB on Rh and 0.1 μB on Pt)", "energy_meV_per_magnetic_atom": 79}]}, "ground_state": {"method": "r²SCAN", "program": "dft", "energy_above_hull_meV_per_atom": 33}, "notes_on_the_results": {"notes": ["By their coarse meshes of k-points, the list's energies can be several meV off.", "The polarisation is averaged over about 0.1 eV, and is negative since it favours the minority spin.", "This is the lowest state found from 48 collinear starts. The list's distances and energies, per Ni or Rh atom, are from rougher runs with fewer k-points, on the structure relaxed from parallel spins. With the two compared states relaxed and with the full k-points, the best other state (spins opposed in none of the Ni2–Rh pairs at 2.61 Å, all of Ni3–Ni3 at 2.62 Å, none of Ni3–Pt3 at 2.64 Å and all of Rh–Rh at 2.65 Å) lies 54 meV per Ni or Rh atom higher. The list leaves out further states, from +58 up."]}}